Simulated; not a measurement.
{"molecule": "LuMe", "what": "The cross section and rate for the ionisation of methyllutetium by electrons, with its polarisability, in the gas", "formula": "CH3Lu", "ligands": {"Me": "methyl"}, "about": "Each species is calculated as one molecule in vacuum, in its lowest form found. Molecules are chosen to fill series, and some have never been made.", "series": ["The ions of MMe, in the gas", "The ions of LuX, in the gas", "The ions of LuMeₙ, in the gas"], "method": {"structure": "The lowest form found of the neutral, a singlet, from starts that the learned potential OrbMol-v2 proposed. It was relaxed in ωB97X-D3(BJ), in PySCF.", "cross_section": "The binary-encounter-Bethe (BEB) model of Kim and Rudd (Phys. Rev. A 50, 3954), a formula with no fitted constant, on the binding and kinetic energies of Hartree–Fock orbitals from PySCF 2.15.1. Those are in def2-TZVP. The level with the largest share (99%) of the orbital that ωB97X-D3(BJ)'s ion lacks is moved to ωB97M-V's vertical ionisation energy, as is any that lies above that, and the others keep Hartree–Fock's energies, which are often too deep. The rates depend strongly on those levels, so they're rougher than the peak. It's the total over all the ions that a collision gives, but leaves out excitation followed by autoionisation. Orbitals of like energies are listed together. Atoms beyond Ne have that basis uncontracted, and SBKJC core potentials, after Huo and Kim (Chem. Phys. Lett. 319, 576). Ionisation from those cores is left out. Lu has def2's core potential.", "on_G₀W₀'s_levels": "The same sum, on ωB97X-D3(BJ)'s orbitals in that basis, with their binding energies from PySCF's G₀W₀ (density-fitted, by analytic continuation), and with no level moved. Each estimates a band of the photoelectron spectrum, without spin–orbit coupling, though beyond about 20 eV a real band often breaks up into satellites. Levels that DFT puts deeper than 40 eV only keep DFT's energies, and are marked so. A level's make-up is Löwdin's, in the free atoms' orbitals.", "dipole_and_polarisability": "ωB97M-V without its VV10 term, in PySCF, with all electrons in x2c-TZVPPall and diffuse functions. The polarisability is the electronic part alone, from the dipole in small static fields."}, "checks_against_measurements": ["On 1 measured peak cross section of a transition metal's compound, BEB on Hartree–Fock's levels is off by 0.30 Å² (2.0%), but that is too few to judge. BEB on G₀W₀'s levels is off by 9.7%.", "The rates, and the cross sections away from the peak, aren't checked.", "On 23 measured first photoelectron bands of transition metals' compounds (mostly closed shells), G₀W₀ is off by a mean of 0.25 eV (2.6%) and at most 0.7 eV, which passes the limit of 5% that was set beforehand. Their deeper levels aren't checked.", "On 16 measured polarisabilities (of hydrides, halides, three metallocenes and OsO4), ωB97M-V is off by a mean of 0.31 Å³ (3.6%), which passes the limit of 6% that was set beforehand, as do its trends. It had no case like this one, so this counts as unchecked."], "vertical_ionisation_energy_eV": {"ωB97M-V": 6.6, "PBE0-D3(BJ)": 6.38, "r²SCAN-D4": 6.29, "B2GP-PLYP-D3(BJ)": 6.41, "CCSD(T)": 6.53}, "Hartree–Fock_orbitals_[binding_eV,kinetic_eV,electrons]": [[6.0, 19.4, 2, "moved to the ionisation energy"], [10.2, 37.3, 2], [14.1, 25.1, 4], [24.0, 154.3, 2], [24.6, 730.4, 2], [24.7, 852.2, 12], [39.3, 99.9, 6], [75.0, 104.1, 2], [181.5, 688.7, 10], [303.7, 435.9, 2], [368.9, 289.8, 6], [554.3, 230.6, 2]], "BEB_cross_section_Å²": {"8 eV": 0.693, "10 eV": 1.61, "12 eV": 2.53, "15 eV": 3.74, "20 eV": 5.53, "30 eV": 7.39, "50 eV": 8.47, "70 eV": 8.46, "100 eV": 7.97, "200 eV": 6.28, "500 eV": 3.93, "1000 eV": 2.56}, "its_peak": {"eV": 58, "Å²": 8.53}, "BEB_rate_coefficient_for_Maxwellian_electrons_m³_per_s": {"kT = 2 eV": {"value": 1.7e-15, "with_the_methods'_highest_and_lowest_ionisation_energies": [1.7e-15, 2.2e-15]}, "kT = 3 eV": {"value": 7.3e-15, "with_the_methods'_highest_and_lowest_ionisation_energies": [7.3e-15, 8.5e-15]}, "kT = 5 eV": {"value": 2.7e-14, "with_the_methods'_highest_and_lowest_ionisation_energies": [2.7e-14, 3e-14]}, "kT = 10 eV": {"value": 9e-14, "with_the_methods'_highest_and_lowest_ionisation_energies": [9e-14, 9.6e-14]}}, "on_G₀W₀'s_levels": {"G₀W₀_levels_[binding_eV,kinetic_eV,electrons,make-up]": [[6.4, 25.8, 2, "75% Lu 6s"], [9.6, 39.4, 2, "68% C 2p"], [13.3, 27.6, 4, "57% C 2p, 38% H 1s"], [16.5, 852.1, 10, "100% Lu 4f"], [16.8, 853.5, 4, "100% Lu 4f"], [21.1, 35.7, 2, "50% C 2s, 41% H 1s"], [36.5, 102.2, 6, "99% Lu 5p"], [67.6, 107.8, 2, "99% Lu 5s", "DFT's"], [157.3, 696.6, 10, "100% Lu 4d", "DFT's"], [277.9, 435.5, 2, "99% C 1s", "DFT's"], [334.1, 287.2, 6, "100% Lu 4p", "DFT's"], [513.9, 231.0, 2, "100% Lu 4s", "DFT's"]], "BEB_cross_section_Å²": {"8 eV": 0.681, "10 eV": 1.54, "12 eV": 2.45, "15 eV": 3.75, "20 eV": 5.62, "30 eV": 7.82, "50 eV": 9.23, "70 eV": 9.35, "100 eV": 8.92, "200 eV": 7.16, "500 eV": 4.59, "1000 eV": 3.04}, "its_peak": {"eV": 63, "Å²": 9.38}, "BEB_rate_coefficient_for_Maxwellian_electrons_m³_per_s": {"kT = 2 eV": 1.7e-15, "kT = 3 eV": 7.2e-15, "kT = 5 eV": 2.7e-14, "kT = 10 eV": 9.3e-14}, "agreement": "Its first level, at 6.45 eV, is 2% below ωB97M-V's vertical ionisation energy without its spin–orbit shift. Its peak is 10% above that on Hartree–Fock's levels, and its rate at kT = 3 eV is 1% below theirs."}, "in_ωB97M-V": {"dipole_moment_D": 1.31, "mean_polarisability_Å³": 17.5}, "atoms_in_ωB97X-D3(BJ)_Å": "Lu 0.000 0.000 0.000; C 0.895 -0.588 1.963; H 0.999 -1.679 2.061; H 1.900 -0.157 2.090; H 0.289 -0.244 2.814", "run_times": ["ωB97X-D3(BJ) relaxations of a neutral species, with its vibrations, and its single points in four functionals and with spin–orbit coupling, and its ions at that structure, its Hartree–Fock orbitals and its dipole in small fields, in PySCF (5 atoms): 420 s on 4 vCPUs (AMD EPYC).", "ωB97X-D3(BJ) single points of a neutral and its cation, with the neutral's Hartree–Fock orbitals and G0W0 levels, in PySCF (5 atoms): 44 s on 4 vCPUs (AMD EPYC)."]}